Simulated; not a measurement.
{"formula": "K2SrV3F12", "space_group": "C2/m", "property": "magnetic ground state among collinear orders", "method": {"name": "r²SCAN+U (U = 1 eV on V)", "program": "dft", "known_error": "On oxides and halides with a U in our tests, it told rightly whether a magnet has a net moment or is an antiferromagnet in 158 of 184, missed measured ordered moments by 0.3 μB on average, and gave an order to 10 of 11 that really have none. Its competing phases and elements may have used any of our builds. Put on one zero, their energies agreed within 0.13 meV per atom in nine of ten, but about one magnetic run in fifty ended in another state."}, "notes": ["The moments are spins alone, and a site's is that within a sphere whose radius is about 0.4 of its atom's shortest bond.", "A label such as V2 counts that element's sites, in the structure's order.", "In our tests on five chlorides and bromides, the gap in r²SCAN with a U was up to 1.5 eV too narrow. We have tested no fluoride, whose gap may be several eV too narrow.", "With a U, an order of the d orbitals can distort a crystal far more than it really does."], "caution": "Some of these results are doubtful; see the notes after them.", "values": {"magnetic_order": "ferromagnetic", "kind_of_order_is_decided_in_this_method": false, "net_moment_μB_per_formula_unit": 7.0, "magnetisation_T": 0.28, "site_moments_μB": {"V2": 1.63, "V1": 2.09}, "list_of_orders": [{"order": "spins opposed in none of the V1–V2 pairs at 3.70 Å, none of the V2–V2 pairs at 3.74 Å and all at 6.27 Å", "energy_meV_per_magnetic_atom": 0.0}, {"order": "parallel spins", "energy_meV_per_magnetic_atom": 0}, {"order": "spins opposed in 1/4 of the V1–V2 pairs at 3.70 Å, half of the V2–V2 pairs at 3.74 Å and none at 6.27 Å", "energy_meV_per_magnetic_atom": 9.7}, {"order": "spins opposed in all of the V1–V2 pairs at 3.70 Å, none of the V2–V2 pairs at 3.74 Å and all at 6.27 Å", "energy_meV_per_magnetic_atom": 63}]}, "structure": {"cell": {"a": 12.542, "b": 7.478, "c": 8.029, "beta": 128.8}, "sites": [["K", "4i", 0.3601, 0, 0.7087], ["Sr", "2a", 0, 0, 0], ["V", "2c", 0, 0, 0.5], ["V", "4e", 0.25, 0.25, 0], ["F", "4i", 0.0965, 0, 0.3671], ["F", "4i", 0.2308, 0, 0.0741], ["F", "8j", 0.0866, 0.2971, 0.9639], ["F", "8j", 0.1427, 0.1873, 0.7014]], "relaxed_in": "r²SCAN+U (U = 1 eV on V)", "starting_structure": "a calculated one from the Alexandria database"}, "ground_state": {"method": "r²SCAN+U", "program": "dft", "energy_above_hull_meV_per_atom": 26}, "notes_on_the_results": {"notes": ["By their coarse meshes of k-points, the list's energies can be several meV off.", "The crystal's relaxation moved far from the starting structure.", "The crystal's relaxation began in space group R-3m with 18 atoms in the primitive cell, and didn't keep that symmetry.", "The magnetic order is undecided, since the lowest states are too close to rank with confidence. One of them has opposed spins and no net moment, and the values are for another.", "This is the lowest state found from 13 collinear starts. The list's distances and energies, per V, are from rougher runs with fewer k-points, on the structure relaxed from parallel spins. With the full k-points, and relaxed only where that promised a gain, the best other state lies within 0.1 meV per V of it. The list leaves out further states, from +9.7 up.", "The electrons with a U may settle in several states, and this is the lowest that a search found in this cell. The orbitals with a U have less symmetry than the starting structure, and the atoms were free to follow."]}}